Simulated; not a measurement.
{"formula": "Ba2LaGeSe5", "space_group": "Cmc2_1", "property": "surface energy and work function", "of": {"face": "(0 0 1)", "terminations": ["half a plane of Ba, with Se at 0.15 Å beneath it as cut", "half a plane of Ba, with Se at 1.01 Å beneath it as cut"]}, "method": {"name": "r²SCAN+rVV10 on a slab", "program": "dft", "known_error": "In our r²SCAN tests, work functions were 0.2 eV too low on average and up to 0.7 (37 faces of 16 crystals), and five elements' mean surface energies within 21% of measurement; compounds' are untested."}, "notes": ["The surface stress is rough: in our test on one face of a metal, it went from 0.8 to 1.9 N/m with the mesh and the thickness.", "The cut leaves half of one plane on each side, and a face that ends in a whole plane can have very different values.", "The cut breaks 14.2 Ba–Se (3.27 to 3.66 Å) bonds per nm², for the two new faces together.", "The slab's two sides differ, so its energy and stress are their means, and any pair of numbers is in the order of the terminations.", "The slab is bare and stoichiometric. A learned potential (PET-OMat) chose its cut and starting positions, from which r²SCAN+rVV10 relaxed it, with its middle held. A reconstruction may have been missed, and no other thickness was tried."], "caution": "Some of these results are doubtful; see the notes after them.", "values": {"mean_surface_energy_J_per_m2": 0.72, "work_function_eV": [4.8, 2.07], "mean_tensile_surface_stress_averaged_over_directions_N_per_m": 0.0, "outer_atoms_move_out_from_slab_middle_A": [{"Ba": -0.37}, {"Ba": -0.49}]}, "structure": {"cell": {"a": 4.541, "b": 18.652, "c": 13.04}, "sites": [["Ba", "4a", 0, 0.1172, 0], ["Ba", "4a", 0, 0.1231, 0.3526], ["La", "4a", 0, 0.2007, 0.659], ["Ge", "4a", 0, 0.4489, 0.2575], ["Se", "4a", 0, 0.0336, 0.68], ["Se", "4a", 0, 0.2993, 0.0114], ["Se", "4a", 0, 0.3208, 0.3182], ["Se", "4a", 0, 0.3542, 0.676], ["Se", "4a", 0, 0.4965, 0.9229]], "relaxed_in": "r²SCAN+rVV10", "starting_structure": "a calculated one from the Alexandria database", "slab": {"atoms": 36, "thickness_A": 13.0, "surface_cell": {"a": 9.08, "b": 9.6, "gamma": 76.3}}}, "ground_state": {"method": "r²SCAN+rVV10", "program": "dft", "energy_above_hull_meV_per_atom": 39, "magnetic_order": "none"}, "notes_on_the_results": {"notes": ["Relaxing moves Se atoms by up to 1.1 Å, so the values are of a face that has rearranged, and may no longer end as it was cut.", "Another cut of this face gives 0.65 J/m², as the mean of its two sides."]}, "run_times": {"this_property": ["The learned potential PET-OMat, first guess at the structure, which DFT may not use (18 atoms): 7 s on 4 vCPUs (AMD EPYC).", "The learned potential PET-OMat, screening and relaxations of candidate slabs, 3 runs (at most 112 atoms): from 64 s (1 face) to 9.2 min (13 faces) on 16 vCPUs, summing to 12 min.", "r²SCAN+rVV10 relaxation in a fixed cell, 4 runs (cell with vacuum): from 63 s (18 atoms, 32 k-points, 6 steps) to 2.9 min (90 atoms, 6 k-points, 9 steps) on 16 vCPUs, summing to 7.4 min.", "r²SCAN+rVV10 single point, 8 runs: from 45 s (18 atoms, 72 k-points, cell with vacuum) to 2.4 min (90 atoms, 15 k-points, cell with vacuum) on 16 vCPUs (AMD EPYC), summing to 13 min.", "Together these used 8.5 vCPU-hours.", "These runs were for 4 cuts of its faces together."]}}